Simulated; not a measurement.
{"formula": "RuPdPt6", "space_group": "P4/mmm", "property": "electric field gradients and quadrupole couplings", "method": {"name": "r²SCAN", "program": "dft", "known_error": "In our tests on 74 crystals, none a known magnet or with a U, 83 quadrupole couplings lay typically 10% from the measured ones, but small ones can be far off, and in four salts with nearly degenerate d orbitals Fe's Mössbauer splittings were mostly 1.6 to 3 times too large."}, "notes": ["Spin–orbit coupling is left out, which can move the gradients at and beside Pt. In our tests it moved some heavy elements' by next to nothing, and Bi's in Bi₂Se₃ by over half.", "The gradients are those of the magnetic state, whose order, uneven filling of the orbitals or slight distortion can give a site a gradient or an asymmetry that the structure's symmetry forbids.", "The remaining notes are on the crystal's structure and ground state.", "The magnetic orders were compared without spin–orbit coupling, which is strong on Ru, and can change which is lowest.", "r²SCAN can give a metal moments that are too large, or that the real one lacks, and can choose the wrong order."], "caution": "Some of these results are doubtful; see the notes after them.", "values": {"sites": null}, "structure": {"cell": {"a": 3.925, "c": 7.835}, "sites": [["Ru", "1a", 0, 0, 0], ["Pd", "1b", 0, 0, 0.5], ["Pt", "1c", 0.5, 0.5, 0], ["Pt", "1d", 0.5, 0.5, 0.5], ["Pt", "4i", 0, 0.5, 0.2456]], "relaxed_in": "r²SCAN", "starting_structure": "a calculated one from the Alexandria database"}, "ground_state": {"method": "r²SCAN", "program": "dft", "energy_above_hull_meV_per_atom": 7, "magnetic_order": "antiferromagnetic"}, "notes_on_the_results": {"notes": ["The gradients are for atoms at rest. Vzz is the tensor's principal value of largest size, in 10²¹ V/m², and η its asymmetry. A site's number counts its element's sites in the structure's order. None is given as a value, since a gradient at Pt didn't settle.", "At Pt1, Vzz = −2.36 along c and η = 0.22.", "The gradient at Pt2 didn't settle, since its Vzz of about +0.30 changes by 0.09 on a coarser mesh of k-points.", "At Pt3, Vzz = −2.38 to −1.57 at right angles to c and η = 0.31 to 0.39.", "By Löwdin's projections, Pt1's d orbitals hold 8.90 electrons, and dxy + dx²−y² − (dxz + dyz)/2 − dz² is 0.00, with z along the axis of Vzz; Pt3's d orbitals hold 8.92 electrons, and dxy + dx²−y² − (dxz + dyz)/2 − dz² is +0.01, with z along the axis of Vzz. These counts move charge from anions to cations, so they compare only between sites with like neighbours, and to about 0.03 electron. A positive imbalance makes Vzz more positive, but uneven p orbitals, which aren't counted, often outweigh it.", "Vzz at other sites: Ru +1.35, Pd +0.10. Vzz at Pd is unsure, since it changes much with the k-points.", "At another element's site that isn't called unsure, a coarser mesh of k-points may change the gradient by up to a quarter, or by 0.04 × 10²¹ V/m² where it is small."]}, "run_times": {"this_property": ["r²SCAN single point with electric field gradients, 2 runs (16 atoms, spin-polarised, 800 eV cutoff): 1.7 min (400 k-points) and 2.3 min (784 k-points) on 16 vCPUs (AMD EPYC).", "r²SCAN single point (16 atoms, 400 k-points, spin-polarised): 54 s on 16 vCPUs (AMD EPYC).", "Together these used 79 vCPU-minutes."]}}